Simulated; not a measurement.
{"formula": "EuAl2", "space_group": "Fd-3m", "property": "electric field gradients and quadrupole couplings", "method": {"name": "r²SCAN", "program": "dft", "known_error": "In our tests on 74 crystals, none a known magnet or with a U, 83 quadrupole couplings lay typically 10% from the measured ones, but small ones can be far off, and in four salts with nearly degenerate d orbitals Fe's Mössbauer splittings were mostly 1.6 to 3 times too large."}, "notes": ["The gradients are for atoms at rest. Vzz is the tensor's principal value of largest size. A coupling is the size of eQVzz/h, for the isotope's tabulated quadrupole moment Q (Stone, IAEA, INDC(NDS)-0833, 2021).", "Spin–orbit coupling is left out, which can move the gradients at and beside Eu. In our tests it moved some heavy elements' by next to nothing, and Bi's in Bi₂Se₃ by over half.", "We haven't compared a gradient at Eu with measurement, so the known error doesn't cover it.", "The remaining notes are on the crystal's structure and ground state.", "r²SCAN puts Eu's filled 4f levels too high, which narrows the gap of a compound of divalent Eu or closes it, and its volume can be 5% too small.", "r²SCAN can choose the wrong magnetic order in a metal."], "caution": "Some of these results are doubtful; see the notes after them.", "structure": {"origin_choice": 2, "cell": {"a": 8.042}, "sites": [["Eu", "8a", 0.125, 0.125, 0.125], ["Al", "16d", 0.5, 0.5, 0.5]], "relaxed_in": "r²SCAN", "starting_structure": "a calculated one from the Materials Project"}, "values": {"sites": {"Eu": {"Vzz_1e21_V_per_m2": -2.17, "asymmetry": 0.66, "isotope": "151Eu", "quadrupole_coupling_size_MHz": 47.4, "highest_NQR_line_MHz": 13.3}, "Al": {"Vzz_1e21_V_per_m2": 1.04, "asymmetry": 0.06, "Vzz_axis": "along ⟨111⟩", "isotope": "27Al", "quadrupole_coupling_size_MHz": 3.69, "highest_NQR_line_MHz": 1.11}}}, "ground_state": {"method": "r²SCAN", "program": "dft", "energy_above_hull_meV_per_atom": 0, "magnetic_order": "antiferromagnetic"}, "notes_on_the_results": {"notes": ["Among the atoms of Al, Vzz lies along 4 different directions.", "By Löwdin's projections, Al's p orbital along the axis of Vzz holds 0.63 electrons, and the two across it 0.75 each on average. These counts move charge from anions to cations, so they compare only between sites with like neighbours, and to about 0.03 electron. In our tests an imbalance of under 0.2 electron followed the gradient poorly.", "At Eu, a coarser mesh of k-points may change the gradient by up to a quarter, or by 0.04 × 10²¹ V/m² where it is small.", "The gradients are those of the magnetic state, whose order, uneven filling of the orbitals or slight distortion can give a site a gradient or an asymmetry that the structure's symmetry forbids. Where it makes a site's atoms differ, the largest is given. Vzz runs from +0.97 to +1.04 at Al. An NQR line leaves out the hyperfine field of that order, which would split it.", "The remaining notes are on the crystal's structure and ground state.", "Learned potentials relaxed some other structures of this formula and put them higher, and DFT didn't calculate them, so one may still be lower."]}, "run_times": {"this_property": ["r²SCAN single point with electric field gradients, 2 runs (12 atoms, spin-polarised): 23 s (360 k-points) and 38 s (720 k-points) on 16 vCPUs (AMD EPYC).", "r²SCAN single point (12 atoms, 432 k-points, spin-polarised): 42 s on 16 vCPUs (AMD EPYC).", "Together these used 27 vCPU-minutes."]}}